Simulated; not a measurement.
{"formula": "HfMn6GaGe5", "space_group": "P6mm", "property": "relaxed structure and formation energy", "method": {"name": "r²SCAN", "program": "dft", "known_error": "On magnetic metals in our tests, it missed measured formation enthalpies by 0.08 eV per atom and volumes by 2% on average. Its competing phases and elements may have used any of our builds. Put on one zero, their energies agreed within 0.13 meV per atom in nine of ten, but about one magnetic run in fifty ended in another state."}, "notes": ["A learned potential took the relaxation's first steps, and DFT finished it. No distortion of lower symmetry was looked for, except any that an order of spins or orbitals brings, so the crystal may be unstable against one.", "The values with spin–orbit coupling rest on a further run, with no atom moved and the spins started along c. All the others leave it out.", "The hull is built from a list of measured and predicted phases of these elements, in the same method. Most of those were relaxed by a learned potential and then loosely by DFT, which in a few left the potential's cell as it was.", "In our tests the cohesive energies of 22 transition metals missed by 0.4 eV per atom on average, and a compound carries its elements' errors in proportion.", "The states at the Fermi level are averaged over about 0.1 eV.", "A label such as Mn1 counts that element's sites, in the structure's order.", "Our list of phases has no other structure of this formula, so none was compared.", "r²SCAN can give a metal moments that are too large, or that the real one lacks, and can choose the wrong order."], "values": {"formation_energy_eV_per_atom": -0.247, "energy_above_hull_meV_per_atom": 30, "cohesive_energy_eV_per_atom": 3.94, "band_gap_eV": 0.0, "states_at_fermi_level_per_eV_per_atom": 0.31, "unenhanced_sommerfeld_coefficient_mJ_per_K2_per_mol_of_atoms": 0.74, "density_g_per_cm3": 8.51, "volume_Å3_per_atom": 14.12, "magnetic_order": "antiferromagnetic", "kind_of_order_is_decided_in_this_method": true, "net_moment_μB_per_formula_unit": 0.0, "formation_energy_with_spin_orbit_eV_per_atom": -0.247, "band_gap_with_spin_orbit_eV": 0.0, "states_at_fermi_level_with_spin_orbit_per_eV_per_atom": 0.31, "dimensions_of_bonding": 3, "is_polar": true, "nearest_neighbours_Å": {"Mn–Ge": 2.49, "Ga–Ge": 2.59, "Hf–Ge": 2.75}, "neighbours": {"Hf": "7 Ge (1 at 2.75 and 6 at 2.96 Å), 1 Ga at 2.76 Å and 12 Mn (6 at 3.22 and 6 at 3.29 Å)", "Mn1": "4 Ge (2 at 2.49 and 2 at 2.50 Å), 4 Mn at 2.56 Å, 2 Ga at 2.68 Å and 2 Hf at 3.22 Å [distorted icosahedron]", "Mn2": "6 Ge (2 at 2.50, 2 at 2.53 and 2 at 2.65 Å), 4 Mn at 2.56 Å and 2 Hf at 3.29 Å [distorted icosahedron]", "Ga": "7 Ge (1 at 2.59 and 6 at 3.19 Å), 6 Mn at 2.68 Å and 1 Hf at 2.76 Å", "Ge1": "1 Ga at 2.59 Å, 6 Mn at 2.65 Å and 1 Hf at 2.75 Å", "Ge2": "6 Mn (3 at 2.50 and 3 at 2.53 Å), 3 Ge at 2.95 Å and 3 Ga at 3.19 Å", "Ge3": "6 Mn (3 at 2.49 and 3 at 2.50 Å), 3 Ge at 2.95 Å and 3 Hf at 2.96 Å"}, "lowest_mixture_of_other_formulas": [{"formula": "Mn5Ge3", "space_group": "P6_3/mcm", "share_of_atoms": 0.492, "formation_energy_eV_per_atom": -0.193, "structure_is_from": "the Materials Project"}, {"formula": "HfMnGe", "space_group": "P-62m", "share_of_atoms": 0.231, "formation_energy_eV_per_atom": -0.632, "structure_is_from": "the Materials Project"}, {"formula": "MnGa", "space_group": "P4/mmm", "share_of_atoms": 0.154, "formation_energy_eV_per_atom": -0.236, "structure_is_from": "the Materials Project"}, {"formula": "Ge", "share_of_atoms": 0.123}], "energy_above_that_mixture_meV_per_atom": 30}, "structure": {"cell": {"a": 5.118, "c": 8.096}, "sites": [["Hf", "1a", 0, 0, 0], ["Mn", "3c", 0.5, 0, 0.2409], ["Mn", "3c", 0.5, 0, 0.7448], ["Ga", "1a", 0, 0, 0.3407], ["Ge", "1a", 0, 0, 0.6602], ["Ge", "2b", "1/3", "2/3", 0.4907], ["Ge", "2b", "1/3", "2/3", 0.9936]], "relaxed_in": "r²SCAN", "before_relaxation": {"source": "a calculated one, made by putting other elements into a structure from the Materials Project or the Crystallography Open Database and relaxing it with the learned potential PET-OMat", "space_group": "P6mm", "cell": {"a": 5.124, "c": 8.105}, "sites": [["Hf", "1a", 0, 0, 0], ["Mn", "3c", 0.5, 0, 0.2432], ["Mn", "3c", 0.5, 0, 0.7487], ["Ga", "1a", 0, 0, 0.3408], ["Ge", "1a", 0, 0, 0.6591], ["Ge", "2b", "1/3", "2/3", 0.4936], ["Ge", "2b", "1/3", "2/3", 0.9969]]}}, "notes_on_the_results": {"notes": ["The formation energy is relative to hcp Hf, antiferromagnetic δ-Mn (lower in r²SCAN than its usual form), α-Ga and diamond Ge."]}, "run_times": {"relaxation_and_ground_state": ["r²SCAN single point, 8 runs (13 atoms): from 14 s (245 k-points, light settings) to 2.5 min (600 k-points, spin-polarised) on 4 vCPUs, summing to 5.3 min.", "r²SCAN single point, 16 runs (spin-polarised): from 13 s (13 atoms, 245 k-points, light settings) to 32 s (26 atoms, 144 k-points, light settings) on 16 vCPUs, summing to 5.1 min.", "r²SCAN relaxation (13 atoms, 320 k-points, spin-polarised, 5 steps): 75 s on 4 vCPUs (Intel Xeon 6975P-C).", "r²SCAN relaxation, 3 runs (spin-polarised): from 39 s (13 atoms, 320 k-points, 8 steps) to 1.9 min (13 atoms, 320 k-points, 14 steps) on 16 vCPUs (AMD EPYC), summing to 3.3 min.", "r²SCAN single point, 2 runs (13 atoms, 245 k-points, spin-polarised, light settings): 58 to 85 s each on 4 vCPUs (AMD EPYC).", "r²SCAN single point with band energies (26 atoms, 300 k-points, bands at 78 k-points, spin-polarised): 1.9 min on 16 vCPUs (AMD EPYC).", "r²SCAN single point with density of states (26 atoms, 72 k-points, 576-point k-mesh for the density of states, spin-polarised): 38 s on 16 vCPUs (AMD EPYC).", "r²SCAN+SOC single point with density of states (26 atoms, 72 k-points, 576-point k-mesh for the density of states): 2.3 min on 16 vCPUs (AMD EPYC).", "Together these used 4.1 vCPU-hours."]}}